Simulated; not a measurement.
{"material": "amorphous Ga₂O₃", "defect": "interstitial N", "method": "These results are calculated by density functional theory, in the hybrid HSE06 unless a key names another functional. The film is modelled by 6 periodic cells, with no surface, which were chosen from 8 for a low energy and a wide gap. First the learned potential PET-MAD-S 1.6 quenched them from the melt at about 50 K/ps, with springs to keep hot anions from pairing. r²SCAN then aged each by keeping whichever of over 100 local disturbances lowered it, and r²SCAN+rVV10 relaxed it to zero stress. Plain r²SCAN then relaxed its atoms once more. Each site is a random hollow of a cell. The film only relaxes about the defect, and isn't melted or annealed with it, so an impurity that was there during growth may be bonded otherwise. The search can move the defect by a bond or more, and to another place at each charge. Our plane-wave PAW DFT code relaxed each charge at fixed volume and spin, first in r²SCAN (500 eV) from distorted starts and from the neighbouring charges' structures, and then in HSE06 (450 eV) from the best of those, at the k-point (¼, ¼, ¼), with Γ too for the band edges. Spin–orbit coupling and zero-point motion are left out. Charged cells have Kumagai and Oba's correction, and vertical levels that of Gake et al., both in our own code, with the film's dielectric constants from perturbation theory in r²SCAN, at Γ in one to three of its cells.", "known_error": "In our tests, mostly on vacancies, H and main-group guests in oxides and nitrides, a site's thermodynamic level in HSE06 moved by 0.05 eV in VASP at the same structures (root mean square), by 0.2 in a cell four times as large, and by 0.2 with 60% more starts, which moved a mean of six sites by 0.1. Most hardly moved, and a few by 1 eV or more. Those starts moved HSE06's vertical levels by 0.4 eV, and formation energies in both HSE06 and r²SCAN by 0.2, apart from two sites in Si₃N₄. Where we compared them, HSE06's gaps of such cells lay from about 1.5 eV under measured ones (SiO₂ and AlN) to about 1 over (Nb₂O₅), so whether a level near an edge is in a real film's gap isn't settled.", "check_against_measurements": "In HSE06, eleven vertical levels in amorphous oxides were 0.9 eV from measured absorption, photoemission and detrapping energies (root mean square), which misses our bar of 0.6, though an absorption also has the attraction that these leave out. The error in a change was 1.2 eV, against 2.1 for predicting none. HSE06's thermodynamic levels in two silicate glasses failed against redox potentials in melts: under 80% of pairs were in order, and changes were worse than predicting none. A melt compensates each charge and these cells don't, and the errors follow the defect's charge, by about 1 eV for each unit.", "definitions": "A level is the Fermi level at which two relaxed charges are equal in energy, whatever barrier lies between them. A vertical level keeps the atoms of its first charge, and has no attraction between electron and hole. Each method's edges are its own highest filled and lowest empty levels of the same cell with nothing added. They can be tail states, and they and the film's own traps can lie on the miscoordinated atoms that a fast quench leaves. U is the level at which a charge gains an electron less that at which it loses one. It is given only at sites where every carrier is on or beside the defect, so its mean needn't be the difference of the mean levels. A carrier counts as spread if under about half of it lies in a sphere of 15 atoms' volume. So small a cell can't hold a shallow, hydrogen-like state. A state with no unpaired electron is spin-restricted. Each method has its own state of each charge, which is the lowest that it found, except that one with a spread carrier has to be 0.7 eV lower to count, and one with a carrier trapped elsewhere 0.5 eV. Charges that weren't tried can be lower, as the film itself can trap further carriers. A bond is any contact within 0.45 Å of the covalent radii's sum that no third atom bridges at over 80°. Formation energies have the Fermi level at the method's own valence edge, and exchange atoms with N₂ molecules. They leave out what the glass itself gained, where undoing the defect shows a gain. An atom's spin or share is that in its Voronoi cell.", "charges_tried": ["+1", "0", "−1", "−2", "−3"], "site": "4 of 6", "place_angstrom": [1.57, 5.54, 7.36], "the_host_cells_atoms_by_number_of_bonds_in_r2scan": {"Ga": {"4": 15, "5": 23, "6": 4}, "O": {"3": 53, "4": 10}}, "structure_before_relaxing_made_from_the_r2scan_host": {"lattice_angstrom": [[10.569, -0.073, -0.268], [-0.071, 10.594, 0.08], [-0.266, 0.076, 10.57]], "positions_angstrom": {"Ga1": [5.75, 8.42, 4.75], "Ga2": [0.6, 3.63, 4.98], "Ga3": [1.84, 9.27, 3.07], "Ga4": [3.6, 7.51, 6.93], "Ga5": [6.19, 9.57, 7.2], "Ga6": [1.08, 9.78, 0.24], "Ga7": [9.38, 9.26, 2.07], "Ga8": [5.06, 2.81, 3.34], "Ga9": [3.12, 1.49, 0.92], "Ga10": [7.86, 6.61, 6.37], "Ga11": [5.91, 2.19, 6.37], "Ga12": [7.28, 0.48, 4.23], "Ga13": [10.01, 6.97, 4.43], "Ga14": [1.47, 3.83, 9.96], "Ga15": [7.93, 7.07, 0.19], "Ga16": [7.8, 3.69, 4.24], "Ga17": [5.35, 0.47, 9.79], "Ga18": [3.54, 5.74, 9.87], "Ga19": [9.54, 4.31, 1.7], "Ga20": [6.12, 4.52, 1.06], "Ga21": [9.98, 2.07, 9.99], "Ga22": [9.15, 9.82, 6.56], "Ga23": [0.94, 1.61, 7.55], "Ga24": [0.95, 8.21, 8.66], "Ga25": [3.84, 2.69, 8.31], "Ga26": [8.58, 10.05, 9.67], "Ga27": [7.16, 2.46, 9.34], "Ga28": [0.76, 6.53, 0.89], "Ga29": [4.34, 7.13, 2.34], "Ga30": [9.33, 5.62, 9.03], "Ga31": [4.71, 10.16, 2.38], "Ga32": [2.49, 4.43, 2.23], "Ga33": [7.83, 1.65, 1.48], "Ga34": [2.11, 6.01, 4.49], "Ga35": [7.45, 6.41, 3.06], "Ga36": [10.12, 1.03, 3.78], "Ga37": [4.97, 4.96, 5.73], "Ga38": [6.31, 5.44, 8.51], "Ga39": [8.95, 3.47, 7.28], "Ga40": [2.84, 1.27, 5.24], "Ga41": [1.12, 9.18, 5.79], "Ga42": [4.0, 8.6, 9.93], "O43": [0.43, -0.04, 6.88], "O44": [8.92, 7.64, 2.99], "O45": [-0.41, 0.32, 0.46], "O46": [7.54, 6.81, 8.97], "O47": [5.89, 4.25, 4.35], "O48": [6.12, 6.02, 6.78], "O49": [4.56, 4.07, 2.01], "O50": [2.29, 5.37, 0.38], "O51": [9.59, 3.0, 3.75], "O52": [5.73, 6.98, 3.63], "O53": [3.86, 1.63, 9.93], "O54": [7.19, 0.71, 10.33], "O55": [4.38, 1.34, 2.3], "O56": [2.17, 10.56, 1.52], "O57": [2.04, 2.95, 1.13], "O58": [0.43, 5.53, 5.16], "O59": [4.7, 8.76, 6.19], "O60": [2.31, 4.08, 4.12], "O61": [7.86, 4.58, 2.51], "O62": [4.3, 7.1, 0.54], "O63": [6.68, 6.37, 1.3], "O64": [6.91, 2.1, 3.29], "O65": [10.26, 9.3, 9.02], "O66": [3.53, 6.12, 5.72], "O67": [3.68, 8.76, 2.95], "O68": [2.22, 9.07, 9.74], "O69": [0.75, 8.31, 1.51], "O70": [6.37, 0.44, 5.93], "O71": [5.17, 9.58, 8.74], "O72": [8.52, 0.3, 2.54], "O73": [7.92, 9.82, 7.95], "O74": [8.43, 8.77, 0.51], "O75": [5.74, 1.76, 8.3], "O76": [0.14, 10.06, 3.44], "O77": [9.33, 5.82, 0.39], "O78": [2.75, 1.69, 7.1], "O79": [1.07, 1.89, 9.39], "O80": [8.8, 1.91, 8.52], "O81": [5.22, 4.94, 9.88], "O82": [4.89, 3.67, 7.04], "O83": [0.3, 6.75, 9.53], "O84": [6.77, 2.88, 0.52], "O85": [4.49, 2.01, 4.93], "O86": [3.97, 7.07, 8.64], "O87": [7.25, 8.35, 5.93], "O88": [0.05, 3.09, 6.8], "O89": [1.87, 8.08, 7.09], "O90": [2.86, 4.19, 8.85], "O91": [5.04, 9.78, 0.63], "O92": [2.44, 10.11, 4.85], "O93": [8.91, 0.4, 5.08], "O94": [0.57, 5.19, 2.26], "O95": [6.11, 9.78, 3.55], "O96": [9.38, 2.64, 0.97], "O97": [9.92, 8.24, 5.85], "O98": [7.6, 4.12, 8.68], "O99": [9.11, 5.48, 7.18], "O100": [8.26, 5.86, 4.7], "O101": [1.15, 1.82, 4.69], "O102": [10.25, 3.99, 9.39], "O103": [7.62, 3.04, 6.01], "O104": [1.25, 7.81, 4.33], "O105": [2.91, 6.18, 2.83], "N106": [1.57, 5.54, 7.36]}}, "gap_in_hse06_ev": 3.67, "gap_in_r2scan_ev": 2.52, "levels": [{"charges": "+1/0", "above_valence_edge_in_hse06_ev": 2.82, "below_conduction_edge_in_hse06_ev": 0.85, "above_valence_edge_in_r2scan_ev": 1.92}, {"charges": "0/−1", "above_valence_edge_in_hse06_ev": 2.82, "below_conduction_edge_in_hse06_ev": 0.86, "above_valence_edge_in_r2scan_ev": 2.15, "notes_on_hse06": ["Here neither charge is the lowest anywhere in the gap."]}, {"charges": "−1/−2", "above_valence_edge_in_hse06_ev": 3.03, "below_conduction_edge_in_hse06_ev": 0.64, "above_valence_edge_in_r2scan_ev": 2.01, "notes_on_hse06": ["Here neither charge is the lowest anywhere in the gap."]}, {"charges": "−2/−3", "above_valence_edge_in_hse06_ev": 2.3, "below_conduction_edge_in_hse06_ev": 1.37, "above_valence_edge_in_r2scan_ev": 1.57}, {"charges": "+1/−1", "above_valence_edge_in_hse06_ev": 2.82, "below_conduction_edge_in_hse06_ev": 0.86, "above_valence_edge_in_r2scan_ev": 2.03}, {"charges": "−1/−3", "above_valence_edge_in_hse06_ev": 2.67, "below_conduction_edge_in_hse06_ev": 1.01, "above_valence_edge_in_r2scan_ev": 1.79}, {"charges": "+1/−3", "above_valence_edge_in_hse06_ev": 2.74, "below_conduction_edge_in_hse06_ev": 0.93, "above_valence_edge_in_r2scan_ev": 1.91}], "vertical_levels": [{"from_charge": "0", "to_charge": "+1", "above_valence_edge_in_hse06_ev": 0.49, "below_conduction_edge_in_hse06_ev": 3.18}, {"from_charge": "0", "to_charge": "−1", "above_valence_edge_in_hse06_ev": 4.81, "below_conduction_edge_in_hse06_ev": -1.13, "notes_on_hse06": ["Here it lies within the conduction band."]}, {"from_charge": "−1", "to_charge": "0", "above_valence_edge_in_hse06_ev": 1.26, "below_conduction_edge_in_hse06_ev": 2.41}, {"from_charge": "−2", "to_charge": "−3", "above_valence_edge_in_hse06_ev": 3.55, "below_conduction_edge_in_hse06_ev": 0.12}, {"from_charge": "−3", "to_charge": "−2", "above_valence_edge_in_hse06_ev": 1.13, "below_conduction_edge_in_hse06_ev": 2.54}], "u_by_charge_in_hse06_ev": {"0": 0.0, "−1": 0.21, "−2": -0.73}, "states_in_hse06": [{"charge": "+1", "unpaired_electrons": 2, "carriers": "on or beside the defect", "lowest_of_the_charges_tried_at_fermi_levels": "below 2.74 eV", "formation_energy_in_hse06_ev": 1.36, "formation_energy_in_r2scan_ev": 2.02, "correction_included_in_hse06_ev": 0.16, "bonds_of_the_added_N": "O at 1.22, Ga at 2.11, Ga at 2.28 Å", "new_bonds_between_anions": ["O83–N106 at 1.22 Å"], "atoms_with_most_spin": [{"atom": "N106", "spin": 1.02}, {"atom": "O83", "spin": 0.71, "from_the_added_atom_angstrom": 1.2, "bonds": "N at 1.22 Å"}], "other_minima": [{"uncorrected_energy_over_this_in_hse06_ev": 0.19, "unpaired_electrons": 2}, {"uncorrected_energy_over_this_in_hse06_ev": 0.25, "unpaired_electrons": 0}], "unpaired_electrons_tried_in_either_method": [0, 2], "starts": {"HSE06": 3, "r²SCAN": 26}, "largest_force_ev_per_angstrom": 0.025, "relaxed_positions_of_atoms_that_moved_over_0.15_angstrom": {"Ga1": [5.92, 8.41, 4.72], "Ga7": [9.25, 9.26, 2.2], "Ga10": [7.75, 6.5, 6.42], "Ga15": [7.97, 7.2, 0.05], "Ga16": [7.66, 3.78, 4.24], "Ga18": [3.25, 5.92, 9.79], "Ga19": [9.62, 3.98, 2.1], "Ga20": [6.01, 4.56, 0.92], "Ga24": [1.11, 8.88, 8.39], "Ga27": [7.06, 2.76, 9.4], "Ga28": [0.72, 6.5, 1.1], "Ga30": [9.12, 5.29, 9.1], "Ga38": [5.97, 5.88, 8.68], "Ga39": [8.97, 3.36, 7.04], "Ga41": [1.14, 9.11, 5.59], "Ga42": [4.02, 8.76, 9.91], "O43": [0.46, -0.19, 7.1], "O46": [7.17, 7.26, 8.89], "O50": [2.14, 5.39, 0.47], "O52": [5.8, 7.05, 3.51], "O59": [4.87, 8.75, 6.16], "O62": [4.16, 7.22, 0.48], "O63": [6.79, 6.31, 1.16], "O65": [10.22, 8.98, 9.21], "O68": [2.3, 9.48, 9.66], "O69": [0.91, 8.28, 1.53], "O71": [5.15, 9.73, 8.71], "O74": [8.37, 8.87, 0.61], "O75": [5.74, 1.94, 8.35], "O77": [9.62, 6.34, -0.04], "O80": [8.65, 2.27, 8.52], "O81": [4.89, 4.99, 9.88], "O82": [4.72, 3.61, 6.95], "O83": [0.55, 6.12, 8.43], "O84": [6.62, 2.86, 0.59], "O86": [4.16, 7.13, 8.58], "O89": [2.09, 8.36, 6.95], "O90": [2.7, 4.23, 8.82], "O94": [0.39, 5.24, 2.41], "O98": [7.35, 4.6, 9.28], "O99": [8.88, 5.26, 7.27], "O102": [10.23, 3.99, 9.72], "N106": [1.33, 6.86, 9.0]}}, {"charge": "0", "unpaired_electrons": 1, "carriers": "on or beside the defect", "formation_energy_in_hse06_ev": 4.18, "formation_energy_in_r2scan_ev": 3.94, "bonds_of_the_added_N": "O at 1.34, Ga at 1.93, Ga at 2.12 Å", "new_bonds_between_anions": ["O83–N106 at 1.34 Å"], "atoms_with_most_spin": [{"atom": "N106", "spin": 0.73}, {"atom": "O83", "spin": 0.19, "from_the_added_atom_angstrom": 1.3, "bonds": "N at 1.34, Ga at 2.00, Ga at 2.04 Å"}], "unpaired_electrons_tried_in_either_method": [1, 3], "starts": {"HSE06": 1, "r²SCAN": 30}, "largest_force_ev_per_angstrom": 0.017, "relaxed_positions_of_atoms_that_moved_over_0.15_angstrom": {"Ga4": [3.71, 7.58, 6.81], "Ga7": [9.24, 9.26, 2.17], "Ga15": [7.73, 7.08, 0.22], "Ga18": [3.2, 5.88, 9.63], "Ga20": [5.83, 4.53, 0.92], "Ga24": [1.1, 8.54, 8.39], "Ga27": [7.1, 2.6, 9.36], "Ga28": [1.26, 6.48, 1.26], "Ga30": [9.19, 5.47, 9.19], "Ga32": [2.54, 4.27, 2.27], "Ga38": [6.11, 5.62, 8.56], "Ga41": [1.11, 9.2, 5.6], "O46": [7.24, 7.02, 9.0], "O50": [2.41, 5.13, 0.5], "O57": [1.99, 2.79, 1.19], "O59": [4.82, 8.84, 6.13], "O62": [4.03, 7.19, 0.45], "O63": [6.46, 6.32, 1.36], "O65": [10.23, 9.04, 9.1], "O68": [2.28, 9.39, 9.58], "O69": [0.96, 8.27, 1.51], "O77": [9.0, 5.74, 0.37], "O80": [8.72, 2.07, 8.52], "O81": [4.94, 4.98, 9.8], "O83": [0.32, 6.56, 9.95], "O86": [4.11, 7.14, 8.52], "O89": [2.07, 8.33, 6.88], "O90": [2.69, 4.15, 8.74], "O98": [7.48, 4.31, 8.75], "O99": [9.14, 5.54, 7.34], "N106": [1.35, 6.76, 9.11]}}, {"charge": "−1", "unpaired_electrons": 0, "carriers": "on or beside the defect", "formation_energy_in_hse06_ev": 6.99, "formation_energy_in_r2scan_ev": 6.08, "correction_included_in_hse06_ev": -0.01, "bonds_of_the_added_N": "O at 1.45, Ga at 1.83, Ga at 1.84 Å", "new_bonds_between_anions": ["O58–N106 at 1.45 Å"], "other_minima": [{"uncorrected_energy_over_this_in_hse06_ev": 0.35, "unpaired_electrons": 0}, {"uncorrected_energy_over_this_in_hse06_ev": 1.21, "unpaired_electrons": 2}], "unpaired_electrons_tried_in_either_method": [0, 2], "starts": {"HSE06": 3, "r²SCAN": 35}, "largest_force_ev_per_angstrom": 0.036, "relaxed_positions_of_atoms_that_moved_over_0.15_angstrom": {"Ga2": [0.22, 3.53, 5.26], "Ga7": [9.24, 9.46, 2.01], "Ga8": [4.89, 2.92, 3.37], "Ga10": [8.06, 6.68, 6.3], "Ga13": [10.12, 7.47, 4.33], "Ga15": [8.16, 7.07, 0.26], "Ga16": [7.65, 3.82, 4.25], "Ga19": [9.65, 4.29, 1.95], "Ga20": [6.26, 4.61, 1.08], "Ga30": [9.48, 5.63, 9.0], "Ga32": [2.69, 4.35, 2.04], "Ga33": [7.75, 1.79, 1.56], "Ga34": [2.46, 5.35, 4.52], "Ga37": [5.22, 4.98, 5.87], "Ga38": [6.5, 5.48, 8.58], "Ga39": [8.81, 3.41, 7.37], "Ga40": [2.84, 1.7, 5.05], "Ga41": [1.59, 9.49, 5.81], "O44": [8.79, 7.9, 3.06], "O46": [7.81, 6.73, 9.05], "O48": [6.26, 6.09, 6.91], "O49": [4.67, 4.15, 1.88], "O51": [9.42, 3.02, 3.79], "O57": [2.14, 2.88, 0.98], "O58": [-0.2, 5.8, 4.22], "O60": [3.0, 3.59, 3.86], "O63": [6.8, 6.48, 1.29], "O66": [3.66, 5.95, 5.78], "O69": [0.89, 8.23, 1.5], "O76": [0.1, 10.24, 3.21], "O77": [9.54, 5.86, 0.53], "O78": [2.67, 1.82, 6.99], "O80": [8.77, 1.81, 8.66], "O81": [5.35, 5.05, 9.89], "O85": [4.65, 1.92, 4.96], "O88": [-0.15, 2.87, 6.95], "O92": [2.56, 10.5, 4.66], "O94": [0.81, 4.88, 2.1], "O97": [9.6, 7.93, 6.07], "O100": [7.91, 5.76, 4.72], "O101": [1.01, 1.96, 4.7], "O104": [1.21, 8.27, 4.46], "N106": [0.75, 5.28, 5.19]}}, {"charge": "−2", "unpaired_electrons": 1, "carriers": "on or beside the defect", "formation_energy_in_hse06_ev": 10.02, "formation_energy_in_r2scan_ev": 8.09, "correction_included_in_hse06_ev": 0.1, "bonds_of_the_added_N": "Ga at 1.88, Ga at 1.89, Ga at 2.00 Å", "atoms_with_most_spin": [{"atom": "N106", "spin": 0.9}], "unpaired_electrons_tried_in_either_method": [1], "starts": {"HSE06": 1, "r²SCAN": 23}, "largest_force_ev_per_angstrom": 0.032, "relaxed_positions_of_atoms_that_moved_over_0.15_angstrom": {"Ga2": [0.2, 3.55, 5.25], "Ga3": [1.73, 9.32, 2.95], "Ga7": [9.03, 9.56, 2.13], "Ga8": [4.8, 2.96, 3.43], "Ga10": [8.06, 6.63, 6.29], "Ga13": [10.26, 6.93, 4.32], "Ga15": [8.23, 7.06, 0.24], "Ga16": [7.58, 3.86, 4.3], "Ga19": [9.63, 4.59, 1.87], "Ga20": [6.26, 4.56, 1.09], "Ga22": [9.0, 9.53, 6.34], "Ga23": [0.85, 1.43, 7.6], "Ga27": [7.13, 2.31, 9.4], "Ga28": [0.94, 6.47, 0.92], "Ga30": [9.57, 5.66, 8.93], "Ga31": [4.6, 10.26, 2.42], "Ga32": [2.7, 4.4, 2.04], "Ga33": [7.87, 2.29, 1.82], "Ga34": [2.52, 5.42, 4.5], "Ga35": [7.62, 6.75, 3.1], "Ga37": [5.17, 5.0, 5.93], "Ga38": [6.55, 5.46, 8.6], "Ga39": [8.82, 3.38, 7.39], "Ga40": [2.78, 1.53, 5.16], "Ga41": [1.38, 9.36, 5.74], "O43": [0.36, -0.21, 6.78], "O44": [8.27, 8.46, 3.37], "O46": [7.84, 6.75, 9.02], "O47": [5.73, 4.36, 4.37], "O48": [6.28, 6.08, 6.92], "O49": [4.66, 4.13, 1.87], "O51": [9.36, 3.03, 3.89], "O54": [7.15, 0.56, 10.19], "O55": [4.25, 1.43, 2.33], "O57": [2.1, 2.93, 0.98], "O58": [-1.09, 6.36, 3.06], "O60": [2.96, 3.7, 3.86], "O61": [7.76, 4.22, 2.34], "O63": [6.96, 6.38, 1.34], "O64": [6.72, 2.21, 3.47], "O66": [3.62, 6.0, 5.85], "O69": [0.99, 8.24, 1.44], "O72": [8.44, 0.67, 2.54], "O76": [0.06, 10.23, 3.2], "O77": [9.64, 5.83, 0.32], "O81": [5.38, 5.08, 9.91], "O83": [0.53, 6.74, 9.41], "O88": [-0.11, 2.89, 6.93], "O92": [2.44, 10.39, 4.71], "O94": [0.88, 5.02, 2.24], "O95": [5.97, 9.96, 3.59], "O96": [9.51, 2.85, 1.04], "O97": [9.65, 7.76, 5.96], "O98": [7.59, 3.98, 8.75], "O99": [9.14, 5.3, 7.15], "O100": [7.95, 5.73, 4.69], "O101": [1.03, 2.01, 4.65], "O104": [1.14, 8.13, 4.37], "N106": [0.71, 5.36, 5.07]}}, {"charge": "−3", "unpaired_electrons": 0, "lowest_of_the_charges_tried_at_fermi_levels": "above 2.74 eV", "formation_energy_in_hse06_ev": 12.33, "formation_energy_in_r2scan_ev": 9.66, "correction_included_in_hse06_ev": 0.68, "bonds_of_the_added_N": "Ga at 1.81, Ga at 1.82, Ga at 1.86 Å", "unpaired_electrons_tried_in_either_method": [0], "starts": {"HSE06": 1, "r²SCAN": 14}, "largest_force_ev_per_angstrom": 0.032, "relaxed_positions_of_atoms_that_moved_over_0.15_angstrom": {"Ga2": [0.22, 3.6, 5.27], "Ga3": [1.7, 9.28, 2.96], "Ga7": [9.01, 9.55, 2.14], "Ga8": [4.81, 2.94, 3.43], "Ga10": [8.09, 6.62, 6.29], "Ga13": [10.43, 6.72, 4.42], "Ga15": [8.21, 7.08, 0.24], "Ga16": [7.6, 3.83, 4.31], "Ga18": [3.69, 5.71, 9.86], "Ga19": [9.64, 4.61, 1.88], "Ga20": [6.28, 4.56, 1.1], "Ga22": [9.01, 9.49, 6.33], "Ga23": [0.85, 1.42, 7.59], "Ga27": [7.12, 2.29, 9.42], "Ga28": [0.94, 6.47, 0.89], "Ga30": [9.56, 5.65, 8.94], "Ga31": [4.56, 10.23, 2.42], "Ga32": [2.7, 4.4, 2.05], "Ga33": [7.89, 2.29, 1.84], "Ga34": [2.47, 5.35, 4.56], "Ga35": [7.66, 6.75, 3.12], "Ga37": [5.2, 5.0, 5.91], "Ga38": [6.57, 5.45, 8.6], "Ga39": [8.82, 3.35, 7.4], "Ga40": [2.77, 1.54, 5.14], "Ga41": [1.39, 9.35, 5.73], "O43": [0.36, -0.23, 6.77], "O44": [8.11, 8.51, 3.3], "O46": [7.82, 6.76, 9.02], "O47": [5.74, 4.32, 4.36], "O48": [6.3, 6.07, 6.92], "O49": [4.67, 4.13, 1.87], "O50": [2.44, 5.37, 0.29], "O51": [9.36, 3.0, 3.92], "O54": [7.14, 0.55, 10.19], "O57": [2.11, 2.93, 0.97], "O58": [-1.06, 6.38, 3.12], "O60": [2.97, 3.64, 3.84], "O61": [7.78, 4.22, 2.35], "O63": [6.98, 6.37, 1.36], "O64": [6.73, 2.19, 3.47], "O66": [3.69, 6.02, 5.8], "O69": [0.99, 8.23, 1.43], "O72": [8.44, 0.67, 2.54], "O73": [7.99, 9.69, 7.9], "O74": [8.59, 8.81, 0.48], "O76": [0.04, 10.22, 3.21], "O77": [9.61, 5.84, 0.32], "O80": [8.81, 1.81, 8.65], "O81": [5.41, 5.07, 9.92], "O83": [0.51, 6.74, 9.42], "O85": [4.55, 1.9, 5.02], "O88": [-0.16, 2.82, 6.92], "O92": [2.44, 10.38, 4.69], "O93": [8.88, 0.25, 5.0], "O94": [0.87, 5.01, 2.14], "O95": [5.9, 9.98, 3.63], "O96": [9.52, 2.86, 1.05], "O97": [9.67, 7.73, 5.97], "O98": [7.59, 3.96, 8.76], "O99": [9.11, 5.28, 7.18], "O100": [7.94, 5.7, 4.7], "O101": [1.02, 2.01, 4.67], "O104": [1.14, 8.11, 4.39], "O105": [2.98, 6.1, 2.95], "N106": [0.81, 5.31, 5.3]}}]}